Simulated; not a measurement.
{"formula": "Y4AgAl3", "space_group": "P4/mmm", "property": "optical response and colour of a metal", "method": {"name": "r²SCAN", "program": "dft", "known_error": "In our tests on 21 metals, its reflectance near 633 nm missed the measured one by 4 percentage points in the median, but by 19 to 28 in copper, TiN and AuAl₂, and in an earlier test by 38 in VN."}, "notes": ["The spectrum is that of independent particles, without local fields or spin–orbit coupling. The free electrons' damping isn't calculated, but taken as 0.1 eV. The transitions between bands are smeared by 0.1 eV, and their lifetimes, which would smooth peaks and dips, are left out.", "A reflectance is a flat surface's at normal incidence, and the colour is that of its mirror reflection in daylight. They and ε are means over polarisations. The film is free-standing and has that mean ε, and the sunlight is AM1.5G. The sphere is far smaller than the wavelength, and a value for a range is a mean over photon energy.", "The lowest plasmon is taken as the first energy at which ε₁ rises through zero with an ε₂ under 2, or under 5 if that zero is sharp. The strongest peak of energy loss can lie far higher. Over 8 eV ε₁ often grazes zero, so the plasmon can be many eV wide, and another zero could have counted. Its energy hasn't been tested against measurement."], "structure": {"cell": {"a": 3.586, "c": 14.666}, "sites": [["Y", "2g", 0, 0, 0.1267], ["Y", "2g", 0, 0, 0.376], ["Ag", "1c", 0.5, 0.5, 0], ["Al", "1d", 0.5, 0.5, 0.5], ["Al", "2h", 0.5, 0.5, 0.2507]], "relaxed_in": "r²SCAN", "starting_structure": "a guess, made by putting other elements into a known structure and scaling its cell"}, "values": {"unscreened_plasma_energy_of_free_electrons_eV": 2.95, "least_unscreened_plasma_energy_over_polarisations_eV": 2.49, "polarisation_of_plasmon_and_onset": "across c", "lowest_plasmon_eV": 12.96, "interband_onset_eV": null, "reflectance_percent": {"450 nm": 56, "550 nm": 59, "633 nm": 61, "650 nm": 61}, "permittivity_at_633_nm": {"ε1": -2.9, "ε2": 28}, "interband_ε2": {"0.5 eV": 32, "0.75 eV": 25, "1 eV": 30, "1.25 eV": 27, "1.5 eV": 29, "2 eV": 27, "3 eV": 14, "5 eV": 4.2}, "plasmonic_quality_−ε1/ε2_at_633_nm": 0.1, "colour_CIELAB": {"L*": 81, "a*": 1, "b*": 3, "C*": 3}, "sunlight_absorbed_by_an_opaque_piece_percent": 43, "daylight_through_a_10_nm_film_percent": 20, "width_of_hyperbolic_range_eV": 0.0, "absorption_of_a_small_sphere_in_water_um2_per_um3": {"400 to 700 nm": 14, "700 to 1350 nm": 3.9}, "mean_interband_ε2_from_800_to_2500_nm": 28}, "ground_state": {"method": "r²SCAN", "program": "dft", "energy_above_hull_meV_per_atom": 32, "magnetic_order": "none"}, "notes_on_the_results": {"notes": ["The free electrons' plasma energy is 2.95 eV (3.2 across c and 2.5 along c). The plasmon is given for light polarised across c, where the crystal conducts best. That polarisation's ε₁ first rises through zero at 0.62 eV, but with an ε₂ of 24 that is too damped to count as a plasmon. The lowest zero that is sharp, or has little loss, is the plasmon at 12.96 eV.", "Up to 8 eV, the mean ε₂ of the transitions between bands has local peaks of 34 at 1.7 eV and 6.3 at 6.6 eV. For light polarised across c, the ε₂ of the transitions between bands is already over 1 at 0.3 eV, the lowest energy that is looked at, so no onset is given. A clear window, in which it stays under 1 just above the plasmon, is looked for only where the plasmon lies under 5 eV.", "At 633 nm, depending on the polarisation, it reflects 62% across c and 58% along c, a contrast of 3 points by the unrounded values.", "The absorption of a small sphere of it in water has no strong, clear peak between 0.5 and 5 eV, but rises to 119 μm² per μm³ by 5 eV. The sphere's plasmon needs ε₁ near −3.5 and a small ε₂.", "From 0.32 eV to 0.45 eV, ε₁ is negative for one polarisation and positive for another, and that is the widest of several such stretches. But to count as hyperbolic it has to be larger in size than ε₂ in both, and no such range is 0.05 eV wide. Within that stretch it comes nearest at 0.37 eV, where ε is −43 + 50i across c and 3.1 + 73i along c."]}, "run_times": {"this_property": ["r²SCAN single point with independent-particle optics (8 atoms, 288 k-points, 112 bands, k·p interpolation between the k-points): 50 s on 4 vCPUs (AMD EPYC)."]}}